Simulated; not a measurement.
{"material": "amorphous SiO₂/largely crystalline HfO₂ with an oxide layer of 50% Ga and 50% Tc", "family": "dipole layers between amorphous silica and largely crystalline hafnia", "design": {"dopant": "Ga", "codopant": "Tc", "share": 50}, "added_cations_1e14_per_cm2": {"Ga": 3.63, "Tc": 3.63}, "method": "Learned potentials made this structure. NEP89 quenched the two films, and PET-MAD relaxed them, and then, with every mass set to 25 u, melted the middle of the stack at 5000 K, held it at 3200 K for 4.5 ps, cooled it to 1400 K in 9 ps and then to 100 K, and relaxed it. r²SCAN at 500 eV (PAW, Γ point, dipole correction) then relaxed it for up to 12 steps, towards 0.12 eV/Å. Atoms tagged 0 stayed where the potentials put them, and those tagged 2 moved as one body. The undoped stacks' and crystalline oxides' values were calculated beforehand in the DFT code, with the same PAW files. A threshold shift is the vacuum step of a blank, which is the same stack with a layer of HfO₂, less this stack's. In trials with Tc alone, no chain of bonds joined the silica to the hafnia in 8 of 11 cells. The shift of such a cell is that of two separate faces with the oxide between them, and not of a bonded gate stack.", "check_against_measurements": "This method missed its check: for six elements, differences between mean shifts were 0.32 V off, where 0.25 was allowed and predicting no change gives 0.44. That supports a large change's direction, and not its size. The other quantities are unchecked. No measured shift was compared for Ga. No measured shift was compared for Tc.", "limits": "There is no silicon channel, gate metal or fixed charge, and the layer was put at the interface by hand. The potentials have no explicit long-range electrostatics. PET-MAD's energies favour large dipoles more than r²SCAN's do, so it probably exaggerates differences between layers. The slab's free faces can set its gap. The melt's height is fixed by an assumed volume for each oxide, which the added thickness mostly repeats.", "note": "This is one small glass. Its step scatters from glass to glass by 0.6 to 1.2 V, depending on the layer, so only the mean of many is a prediction. A state's shares are as the DFT code divides it among the atoms, and another division would give other shares.", "zero_of_the_shifts": "The blank only adds HfO₂ to HfO₂, which should shift nothing, yet its vacuum step lies 0.26 ± 0.05 V from that of the stack with no layer, for an unknown cause. So the zero of these shifts is unsure by about that much, and those from the blank were mostly more negative than the measured ones. This layer's mean shift is negative from the blank and positive from the stack with no layer, so the calculation doesn't show which way it moves a threshold.", "threshold_shift_of_all_cells_V": {"mean": -0.066, "standard_error": 0.079, "cells": 108, "mean_from_the_stack_with_no_layer": 0.228}, "left_out_of_the_mean_because": "the gap was under 0.2 eV", "r2SCAN": {"vacuum_step_hafnia_less_silica_eV": -1.478, "slab_gap_eV": 0.035, "highest_filled_state_shares": {"O": 0.95, "Si": 0.05, "Hf": 0.0, "Ga": 0.0, "Tc": 0.0}, "lowest_empty_state_shares": {"O": 0.55, "Si": 0.02, "Hf": 0.0, "Ga": 0.0, "Tc": 0.43}, "threshold_shift_V": 0.744, "largest_force_left_eV_per_angstrom": 0.198, "dopants": {"Ga": {"effective_coordination_number": 3.56, "oxygen_bond_angstrom": 1.83, "share_of_its_oxygens_on_Si": 0.31, "share_of_its_oxygens_on_Hf": 0.38}, "Tc": {"effective_coordination_number": 4.01, "oxygen_bond_angstrom": 1.728, "share_of_its_oxygens_on_Si": 0.19, "share_of_its_oxygens_on_Hf": 0.19}}, "Si_O_Si_bridges": 44, "oxygens_on_one_Si": 8, "O_O_bonds": 0}, "structure_from_the_learned_potentials": {"cell_angstrom": [10.5, 10.5, 31.0], "elements": "O O Si O O O O O O O Si O O O Si Si O O Si Si O O Si Si O O Si O Si Si O Si Si Si Si Si O Si Si O Si O Si O O O O O Si O O O O O O Si O O O O O O O Si O O Si O O O O O O Hf Hf Hf O O O Hf O O O O O Hf O O O Hf Hf Hf O O O Hf O O O O O Hf O O O O O O O Hf O O O O Hf O Hf O O Hf Hf O O O Hf O O O O O Hf O Hf Hf Hf Hf O Hf O O O Hf O Hf Ga Tc O Tc O O O O O Tc O O O O Tc O O O O O Ga O O Ga O O Ga O", "tags": "1010001011010010111101101000001110001111111110101111000010000010000101112211222121112211111212222121121221212212111112122111222222211112111222211111111111111111111111111111", "positions_angstrom": [[8.728, 8.783, 10.404], [10.096, 2.97, 6.418], [2.247, 10.332, 11.326], [10.276, 7.886, 8.541], [8.275, 9.634, 7.898], [0.673, 5.413, 7.66], [8.633, 5.365, 10.482], [6.567, 9.819, 5.753], [0.669, 5.874, 9.972], [1.499, 0.7, 12.436], [7.968, 6.648, 6.767], [9.141, 4.69, 13.549], [10.433, 0.871, 7.962], [6.603, 4.826, 8.759], [6.381, 7.218, 12.358], [10.237, 1.318, 6.408], [4.48, 4.156, 13.019], [8.559, 2.28, 12.504], [7.413, 1.478, 11.571], [3.097, 4.614, 12.3], [8.426, 7.992, 5.911], [3.476, 0.799, 10.835], [5.849, 3.447, 12.605], [3.906, 7.888, 8.317], [3.195, 6.162, 11.72], [9.047, 0.356, 5.784], [1.273, 0.52, 8.794], [5.052, 3.951, 6.937], [8.095, 9.594, 6.285], [8.754, 8.41, 8.85], [6.391, 6.158, 13.65], [3.681, 7.718, 11.464], [3.185, 2.243, 10.101], [2.573, 0.771, 6.254], [4.541, 2.48, 7.388], [5.128, 10.182, 6.418], [2.602, 2.399, 15.133], [9.75, 3.286, 12.792], [8.568, 9.193, 11.975], [7.724, 8.003, 12.674], [7.043, 5.222, 10.261], [4.975, 7.984, 12.421], [1.483, 3.457, 14.71], [2.989, 3.548, 11.058], [1.998, 4.474, 13.497], [2.347, 10.496, 7.689], [7.566, 1.764, 10.044], [4.578, 6.407, 8.168], [10.043, 4.648, 10.129], [10.476, 3.781, 11.437], [6.412, 6.602, 10.86], [6.48, 4.153, 11.316], [7.896, 7.128, 8.336], [5.435, 1.147, 7.1], [3.135, 2.264, 6.592], [9.962, 4.317, 7.38], [7.594, 10.451, 12.061], [4.354, 2.448, 8.995], [2.32, 7.533, 8.078], [6.473, 6.124, 6.41], [8.878, 5.3, 6.657], [1.109, 0.936, 5.573], [4.021, 8.169, 9.921], [0.96, 6.769, 8.554], [9.624, 3.639, 8.827], [4.681, 8.892, 7.303], [5.628, 5.337, 7.56], [1.766, 1.988, 9.346], [3.78, 10.468, 5.494], [9.895, 9.341, 12.861], [0.223, 2.681, 13.933], [1.255, 10.013, 10.042], [5.735, 5.685, 23.495], [6.99, 2.183, 25.077], [8.427, 4.069, 20.148], [5.924, 2.233, 21.271], [8.458, 5.687, 23.682], [5.736, 2.184, 23.495], [5.698, 0.434, 25.452], [3.392, 7.676, 20.142], [5.696, 7.44, 25.451], [2.093, 1.835, 20.247], [2.846, 0.57, 17.724], [8.185, 7.409, 17.938], [0.443, 3.936, 25.443], [9.574, 7.435, 23.97], [4.524, 7.531, 21.844], [9.771, 7.398, 21.853], [7.133, 5.721, 19.84], [3.5, 0.472, 19.516], [8.703, 0.238, 19.955], [6.992, 9.182, 25.077], [7.35, 9.156, 19.861], [3.21, 2.186, 23.691], [5.738, 9.18, 23.493], [9.573, 3.935, 23.969], [0.444, 0.435, 25.444], [6.996, 7.438, 21.681], [8.46, 9.184, 23.683], [7.201, 0.611, 21.367], [2.228, 9.512, 20.331], [4.322, 7.438, 23.981], [10.202, 0.353, 21.758], [8.14, 7.433, 25.5], [2.885, 3.935, 25.503], [1.757, 7.192, 21.214], [5.697, 3.938, 25.452], [4.525, 3.88, 21.801], [8.137, 3.935, 25.495], [1.735, 9.184, 25.076], [9.653, 5.774, 19.888], [0.443, 7.435, 25.444], [8.562, 0.665, 18.064], [3.614, 4.223, 17.936], [5.806, 5.679, 21.376], [4.582, 0.504, 15.506], [0.55, 2.294, 21.391], [0.486, 5.679, 23.487], [7.038, 3.946, 21.663], [1.736, 5.683, 25.075], [6.992, 5.685, 25.076], [1.844, 3.996, 21.663], [4.641, 0.465, 21.785], [6.89, 2.066, 16.341], [9.573, 0.436, 23.971], [3.208, 9.188, 23.691], [2.884, 0.436, 25.506], [3.208, 5.687, 23.689], [0.483, 2.183, 23.489], [8.139, 0.434, 25.498], [4.324, 0.436, 23.982], [9.552, 2.195, 20.116], [8.355, 7.399, 20.194], [0.611, 8.988, 21.374], [5.973, 9.314, 21.366], [4.324, 3.938, 23.98], [1.343, 4.568, 19.296], [3.187, 3.782, 20.107], [4.165, 5.709, 20.062], [0.485, 9.18, 23.489], [8.456, 2.184, 23.682], [1.737, 2.185, 25.075], [2.882, 7.435, 25.504], [0.59, 5.557, 21.278], [2.617, 0.797, 15.951], [6.03, 0.508, 16.458], [7.498, 4.842, 16.132], [7.669, 5.161, 14.517], [1.43, 10.143, 15.252], [9.136, 3.844, 18.046], [7.078, 2.698, 19.417], [9.914, 8.986, 16.485], [4.67, 9.181, 19.787], [9.336, 7.441, 16.663], [6.792, 3.659, 13.949], [5.541, 6.234, 17.439], [5.954, 1.884, 12.286], [2.982, 7.145, 18.141], [3.914, 5.846, 17.342], [3.517, 5.859, 15.717], [6.959, 9.695, 15.984], [8.693, 6.88, 15.127], [5.522, 0.335, 18.062], [0.13, 6.415, 17.222], [0.345, 4.526, 17.728], [9.768, 3.994, 21.837], [0.876, 4.15, 16.036], [0.638, 10.294, 13.702], [2.616, 8.859, 11.934], [4.522, 2.252, 19.776], [8.052, 2.368, 17.831], [9.855, 9.018, 19.843]]}, "structure_after_r2SCAN": {"cell_angstrom": [10.5, 10.5, 31.0], "elements": "O O Si O O O O O O O Si O O O Si Si O O Si Si O O Si Si O O Si O Si Si O Si Si Si Si Si O Si Si O Si O Si O O O O O Si O O O O O O Si O O O O O O O Si O O Si O O O O O O Hf Hf Hf O O O Hf O O O O O Hf O O O Hf Hf Hf O O O Hf O O O O O Hf O O O O O O O Hf O O O O Hf O Hf O O Hf Hf O O O Hf O O O O O Hf O Hf Hf Hf Hf O Hf O O O Hf O Hf Ga Tc O Tc O O O O O Tc O O O O Tc O O O O O Ga O O Ga O O Ga O", "tags": "1010001011010010111101101000001110001111111110101111000010000010000101112211222121112211111212222121121221212212111112122111222222211112111222211111111111111111111111111111", "positions_angstrom": [[8.717, 8.75, 10.412], [10.096, 2.97, 6.418], [2.17, 10.438, 11.397], [10.276, 7.886, 8.541], [8.275, 9.634, 7.898], [0.673, 5.413, 7.66], [8.681, 5.483, 10.402], [6.567, 9.819, 5.753], [0.713, 5.883, 9.972], [1.219, 0.547, 12.52], [7.968, 6.648, 6.767], [9.04, 4.649, 13.51], [10.433, 0.871, 7.962], [6.603, 4.826, 8.759], [6.362, 7.132, 12.335], [10.237, 1.318, 6.408], [4.642, 4.026, 12.547], [8.676, 2.22, 12.6], [7.717, 1.175, 11.742], [3.219, 4.691, 12.087], [8.426, 7.992, 5.911], [3.333, 1.027, 11.008], [5.997, 3.217, 12.35], [3.906, 7.888, 8.317], [3.32, 6.279, 11.67], [9.047, 0.356, 5.784], [1.273, 0.52, 8.794], [5.052, 3.951, 6.937], [8.095, 9.594, 6.285], [8.754, 8.41, 8.85], [6.252, 6.134, 13.68], [3.751, 7.845, 11.437], [3.118, 2.343, 10.044], [2.573, 0.771, 6.254], [4.541, 2.48, 7.388], [5.128, 10.182, 6.418], [2.789, 2.293, 14.768], [9.813, 3.302, 12.807], [8.78, 8.902, 12.029], [7.8, 7.73, 12.574], [7.119, 5.14, 10.236], [5.089, 8.097, 12.341], [1.746, 3.478, 14.537], [2.884, 3.763, 10.796], [2.236, 4.51, 13.343], [2.347, 10.496, 7.689], [7.989, 1.206, 10.196], [4.578, 6.407, 8.168], [10.065, 4.682, 10.107], [10.446, 3.812, 11.421], [6.276, 6.335, 10.939], [6.847, 3.849, 11.156], [7.896, 7.128, 8.336], [5.435, 1.147, 7.1], [3.135, 2.264, 6.592], [9.962, 4.317, 7.38], [8.027, 10.26, 12.464], [4.354, 2.448, 8.995], [2.32, 7.533, 8.078], [6.473, 6.124, 6.41], [8.878, 5.3, 6.657], [1.109, 0.936, 5.573], [4.054, 8.262, 9.891], [0.96, 6.769, 8.554], [9.624, 3.639, 8.827], [4.681, 8.892, 7.303], [5.628, 5.337, 7.56], [1.739, 2.015, 9.276], [3.78, 10.468, 5.494], [10.181, 8.705, 12.792], [0.339, 2.864, 13.936], [1.292, 10.048, 10.06], [6.017, 5.87, 23.039], [7.272, 2.368, 24.621], [8.707, 4.248, 19.678], [6.22, 2.412, 20.82], [8.74, 5.872, 23.226], [6.017, 2.369, 23.039], [5.98, 0.619, 24.996], [3.673, 7.865, 19.717], [5.978, 7.625, 24.995], [2.4, 2.048, 19.8], [3.212, 0.647, 17.351], [8.501, 7.748, 17.544], [0.725, 4.121, 24.987], [9.856, 7.62, 23.514], [4.814, 7.72, 21.395], [10.057, 7.563, 21.398], [7.436, 5.915, 19.386], [3.81, 0.653, 19.156], [9.02, 0.42, 19.541], [7.274, 9.367, 24.621], [7.668, 9.342, 19.456], [3.492, 2.371, 23.235], [6.02, 9.365, 23.037], [9.854, 4.12, 23.513], [0.726, 0.62, 24.988], [7.288, 7.614, 21.246], [8.742, 9.369, 23.227], [7.485, 0.801, 20.932], [2.536, 9.706, 19.954], [4.604, 7.623, 23.525], [10.483, 0.545, 21.293], [8.421, 7.618, 25.044], [3.166, 4.12, 25.047], [2.037, 7.377, 20.777], [5.978, 4.123, 24.996], [4.817, 4.068, 21.346], [8.419, 4.12, 25.039], [2.017, 9.369, 24.62], [9.961, 5.955, 19.381], [0.724, 7.62, 24.988], [8.961, 0.772, 17.629], [3.955, 4.467, 17.498], [6.1, 5.87, 20.92], [4.945, 0.567, 15.086], [0.851, 2.491, 20.939], [0.768, 5.864, 23.031], [7.329, 4.123, 21.184], [2.018, 5.868, 24.619], [7.273, 5.87, 24.62], [2.145, 4.179, 21.246], [4.914, 0.654, 21.309], [7.342, 2.027, 15.85], [9.855, 0.621, 23.515], [3.489, 9.373, 23.235], [3.165, 0.621, 25.05], [3.49, 5.872, 23.233], [0.764, 2.368, 23.033], [8.421, 0.619, 25.042], [4.606, 0.621, 23.526], [9.886, 2.396, 19.634], [8.661, 7.584, 19.785], [0.904, 9.166, 20.934], [6.266, 9.49, 20.919], [4.606, 4.123, 23.524], [1.656, 4.809, 18.931], [3.502, 3.973, 19.68], [4.478, 5.912, 19.613], [0.766, 9.366, 23.033], [8.738, 2.37, 23.226], [2.018, 2.37, 24.619], [3.164, 7.62, 25.048], [0.888, 5.734, 20.826], [2.961, 0.697, 15.577], [6.416, 0.51, 16.003], [7.376, 4.696, 16.024], [7.536, 5.067, 14.427], [2.045, 9.748, 15.005], [9.404, 4.023, 17.562], [7.414, 2.818, 18.945], [10.056, 9.051, 15.615], [4.971, 9.347, 19.341], [9.491, 7.566, 16.174], [6.733, 3.58, 13.806], [5.763, 6.601, 16.964], [6.173, 1.631, 12.213], [3.161, 7.315, 17.741], [4.158, 6.097, 16.897], [3.729, 6.111, 15.28], [7.26, 9.63, 15.538], [8.599, 6.754, 14.917], [5.955, 0.408, 17.617], [0.323, 6.589, 16.674], [0.613, 4.724, 17.424], [10.048, 4.189, 21.363], [1.414, 4.264, 15.894], [0.874, 9.703, 13.7], [2.697, 8.974, 11.953], [4.839, 2.45, 19.313], [8.417, 2.463, 17.389], [10.167, 9.194, 19.402]]}, "run_times": ["melt and quench of 2 cells with the learned potential PET-MAD, 64 runs (172 atoms): 3,094 to 6,171 s each on 4 vCPUs (AMD EPYC, Intel Xeon).", "r²SCAN relaxation, 128 runs (172 atoms): 133 to 1,219 s each on 16 vCPUs (AMD EPYC, Intel Xeon).", "HSE06 single point, 4 runs (172 atoms): 680 to 1,584 s each on 16 vCPUs (AMD EPYC, Intel Xeon)."]}